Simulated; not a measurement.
{"formula": "YAl11", "space_group": "I4_1/amd", "property": "electric field gradients and quadrupole couplings", "method": {"name": "r²SCAN", "program": "dft", "known_error": "In our tests on 74 crystals, 83 quadrupole couplings of various elements lay typically 10% from the measured ones, and within 25% four times in five, though small ones can be far off."}, "notes": ["The gradients are for atoms at rest. Vzz is the tensor's principal value of largest size. A coupling is the size of eQVzz/h, for the isotope's tabulated quadrupole moment Q (Stone, IAEA, INDC(NDS)-0833, 2021). A site's number counts its element's sites in the structure's order."], "caution": "Some of these results are doubtful; see the notes after them.", "structure": {"origin_choice": 2, "cell": {"a": 10.852, "c": 7.208}, "sites": [["Y", "4a", 0, 0.75, 0.125], ["Al", "4b", 0, 0.25, 0.375], ["Al", "8d", 0, 0, 0.5], ["Al", "32i", 0.1218, 0.0435, 0.179]], "relaxed_in": "r²SCAN", "starting_structure": "a calculated one from the Alexandria database"}, "values": {"sites": {"Y": {"Vzz_1e21_V_per_m2": 0.93, "asymmetry": 0.0}, "Al1": {"Vzz_1e21_V_per_m2": 0.12, "asymmetry": 0.0, "Vzz_axis": "along c", "isotope": "27Al", "quadrupole_coupling_size_MHz": 0.409, "highest_NQR_line_MHz": 0.123}, "Al2": {"Vzz_1e21_V_per_m2": 1.17, "asymmetry": 0.09, "Vzz_axis": "at 58° to its shortest bond (to Al)", "isotope": "27Al", "quadrupole_coupling_size_MHz": 4.16, "highest_NQR_line_MHz": 1.24}, "Al3": {"Vzz_1e21_V_per_m2": 0.67, "asymmetry": 0.6, "Vzz_axis": "at 69° to its shortest bond (to Al)", "isotope": "27Al", "quadrupole_coupling_size_MHz": 2.37, "highest_NQR_line_MHz": 0.67}}}, "ground_state": {"method": "r²SCAN", "program": "dft", "energy_above_hull_meV_per_atom": 97, "magnetic_order": "none"}, "notes_on_the_results": {"notes": ["At Al1, a coarser mesh of k-points changes the gradient by 34%.", "At Al3, a coarser mesh of k-points changes the gradient by 5%.", "By Löwdin's projections, Al1's p orbital along the axis of Vzz holds 0.70 electrons, and the two across it 0.63 each on average; Al2's p orbital along the axis of Vzz holds 0.72 electrons, and the two across it 0.72 each on average; Al3's p orbital along the axis of Vzz holds 0.69 electrons, and the two across it 0.72 each on average. These counts move charge from anions to cations, so they compare only between sites with like neighbours, and to about 0.03 electron. In our tests an imbalance of under 0.2 electron followed the gradient poorly.", "At Y, a coarser mesh of k-points may change the gradient by up to a quarter, or by 0.04 × 10²¹ V/m² where it is small."]}, "run_times": {"this_property": ["r²SCAN single point with electric field gradients, 2 runs (24 atoms): 7 s (500 k-points) and 10 s (256 k-points) on 16 vCPUs.", "r²SCAN single point (24 atoms, 256 k-points): 10 s on 16 vCPUs (AMD EPYC).", "Together these used 7.2 vCPU-minutes."]}}